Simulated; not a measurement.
{"formula": "K2NaInI4", "space_group": "P2/m", "property": "spin–orbit splittings at the band edges", "method": {"name": "r²SCAN with spin–orbit coupling", "program": "dft", "known_error": "In our tests on 11 semiconductors with no atom heavier than tellurium, r²SCAN's split-off energies were typically 5% under the measured ones (in Carrier and Wei, arXiv:cond-mat/0403409), while its gaps are usually too narrow, and its spin splittings have had only one test against measurement (Sakano et al., arXiv:1205.3005)."}, "notes": ["The bands, and so the gap, were made self-consistent with spin–orbit coupling, with no atom moved.", "The crystal has an inversion, which with time reversal keeps every level twofold, so no band's spins are split.", "Coordinates of k are in the reciprocal axes of the conventional cell.", "The remaining notes are on the crystal's structure and ground state.", "The gap of a halide in r²SCAN+rVV10 is typically 25 to 35% too narrow, by our tests."], "values": {"r²SCAN_gap_without_the_coupling_eV": 3.06, "r²SCAN_gap_with_the_coupling_eV": 2.99, "valence_top_at": "zone-boundary point k = (0, 0, 0.5)", "conduction_bottom_at": "zone-boundary point k = (0.5, 0, 0)", "valence_spin_splitting_meV": 0, "valence_spin_splitting_coefficient_α_eV_Å": 0, "conduction_spin_splitting_meV": 0, "conduction_spin_splitting_coefficient_α_eV_Å": 0}, "structure": {"cell": {"a": 8.355, "b": 4.825, "c": 8.46, "beta": 109.22}, "sites": [["K", "1a", 0, 0, 0], ["K", "1f", 0, 0.5, 0.5], ["Na", "1e", 0.5, 0.5, 0], ["In", "1g", 0.5, 0, 0.5], ["I", "2m", 0.2668, 0, 0.7666], ["I", "2n", 0.2596, 0.5, 0.2406]], "relaxed_in": "r²SCAN+rVV10", "starting_structure": "a calculated one from the Alexandria database"}, "ground_state": {"method": "r²SCAN+rVV10", "program": "dft", "energy_above_hull_meV_per_atom": 34, "magnetic_order": "none"}, "notes_on_the_results": {"notes": ["Without the coupling, neither edge is a threefold level that lies clear of the other bands, so no split-off energy is given."]}, "run_times": {"this_property": ["r²SCAN single point, 2 runs (8 atoms): 7 s (32 k-points) and 18 s (120 k-points) on 4 vCPUs (Intel Xeon).", "r²SCAN single point with band energies (8 atoms, 32 k-points, bands at 90 k-points): 5 s on 16 vCPUs (AMD EPYC).", "r²SCAN single point with band energies (8 atoms, 32 k-points, bands at 50 k-points): 18 s on 4 vCPUs (Intel Xeon).", "r²SCAN+SOC single point with band energies (8 atoms, 32 k-points, with a search for the band edges over many further k-points): 8 s on 16 vCPUs (AMD EPYC).", "Together these used 6.3 vCPU-minutes."]}}